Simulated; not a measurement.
{"formula": "CsCl", "space_group": "Pm-3m", "property": "the optical frequencies, with the atoms that move in each", "method": {"name": "lattice dynamics at Γ, starting from the crystal as relaxed in r²SCAN+D3", "program": "our DFT code", "run_in": "r²SCAN+D3", "as_run": ["Our DFT code calculated the vibrations at Γ by perturbation theory in r²SCAN+D3, for the relaxed crystal."], "in_general": "The harmonic frequencies at the zone centre of the primitive cell are calculated in the ground state's own method and magnetic order, for a metal or an insulator. They leave out the longitudinal shift, anharmonicity and the rest of the zone, so they can't show that a crystal is stable. Against 15 or more crystals' measurements, r²SCAN's and HSE06's highest frequency was typically 2 or 3% off, more if soft. Our DFT code gives the force constants, or VASP the forces on displaced atoms, from which our own scripts take them. The scripts impose the crystal's symmetry and the acoustic sum rule, and find the modes."}, "notes": ["Our DFT code calculated the vibrations at Γ by perturbation theory in r²SCAN+D3, for the relaxed crystal."], "values": {"lowest_optical_vibration_at_Γ_in_cm⁻¹": 101, "highest_vibration_at_Γ_without_the_longitudinal_shift_in_cm⁻¹": 101}, "structure": {"cell": {"a": 4.107}, "sites": [["Cs", "1a", 0, 0, 0], ["Cl", "1b", 0.5, 0.5, 0.5]], "relaxed_in": "r²SCAN+D3", "starting_structure": "a measured one from the Crystallography Open Database"}, "notes_on_the_results": {"notes": ["Optical vibrations at Γ in cm⁻¹: 101 (×3). Its kinetic energy is 79% Cl and 21% Cs. In a polar crystal these are the transverse frequencies.", "Each element's frequency in cm⁻¹, if one of its atoms moved in every primitive cell, all in step, with the other atoms held, as a root mean square over sites and directions: Cs 47 and Cl 90. The root mean square of all the frequencies at Γ, with the three acoustic ones as zero, is 72 cm⁻¹."]}, "run_times": {"this_calculation": ["Our DFT code, r²SCAN+D3 DFPT Γ-point phonons with their ground state (2 atoms, 128 k-points): 8 s on 4 vCPUs (Intel Xeon)."]}}